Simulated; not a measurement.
{"formula": "LaIrPdSb2", "space_group": "P4/nmm", "property": "Mössbauer parameters", "of": {"nucleus": "121Sb"}, "method": {"name": "r²SCAN", "program": "dft", "known_error": "In our tests its isomer shifts missed 16 measured ones by 0.5 mm/s on average, and its quadrupole couplings missed 83 measured ones of various elements, three of them Sb's, by 10% in the median."}, "notes": ["The parameters are for atoms at rest. Velocities are for the γ ray of 37.13 keV. The coupling is eQVzz, for the ground level's tabulated quadrupole moment Q of −543 mb (Stone, IAEA, INDC(NDS)-0833, 2021). A site's number counts its element's sites in the structure's order.", "The isomer shift is against InSb, from the density at the nucleus by a straight line that is fitted to the measured shifts of 16 sites. In our tests that line put InSb itself at +0.47 mm/s, and not at zero. How well it ranks similar crystals hasn't been tested.", "Spin–orbit coupling is left out, which can move the gradients at and beside Ir and Sb. In our tests it moved some heavy elements' by next to nothing, and Bi's in Bi₂Se₃ by over half."], "values": {"sites": {"Sb1": {"isomer_shift_mm_per_s": 2.09, "quadrupole_coupling_mm_per_s": 4.21, "Vzz_1e21_V_per_m2": -9.61, "asymmetry": 0, "Vzz_axis": "along c"}, "Sb2": {"isomer_shift_mm_per_s": 1.85, "quadrupole_coupling_mm_per_s": -0.4, "Vzz_1e21_V_per_m2": 0.92, "asymmetry": 0, "Vzz_axis": "along c (towards a neighbouring Ir)"}}, "mean_isomer_shift_mm_per_s": 1.97}, "structure": {"origin_choice": 2, "cell": {"a": 4.64, "c": 10.415}, "sites": [["La", "2c", 0.25, 0.25, 0.2478], ["Ir", "2c", 0.25, 0.25, 0.6159], ["Pd", "2a", 0.75, 0.25, 0], ["Sb", "2b", 0.75, 0.25, 0.5], ["Sb", "2c", 0.25, 0.25, 0.8657]], "relaxed_in": "r²SCAN", "starting_structure": "a guess, made by putting other elements into a known structure and scaling its cell"}, "ground_state": {"method": "r²SCAN", "program": "dft", "energy_above_hull_meV_per_atom": 0, "magnetic_order": "none"}, "notes_on_the_results": {"notes": ["By Löwdin's projections, Sb1's valence shell holds 1.53 s and 3.35 p electrons, of which the p orbital along the axis of Vzz holds 1.22 electrons, and the two across it 1.07 each on average; Sb2's valence shell holds 1.54 s and 3.58 p electrons, of which the p orbital along the axis of Vzz holds 1.15 electrons, and the two across it 1.21 each on average. These counts move charge from anions to cations, so they compare only between sites with like neighbours, and to about 0.03 electron. In our tests an imbalance of under 0.2 electron followed the gradient poorly. In a few test crystals an s electron was worth about −19 mm/s of shift, and a p electron +1."]}, "run_times": {"this_property": ["r²SCAN single point with electric field gradients (10 atoms, 1,800 k-points): 21 s on 16 vCPUs (AMD EPYC).", "r²SCAN single point with electric field gradients (10 atoms, 784 k-points): 30 s on 4 vCPUs (AMD EPYC).", "r²SCAN single point (10 atoms, 384 k-points): 24 s on 4 vCPUs (AMD EPYC).", "Together these used 9.2 vCPU-minutes."]}}